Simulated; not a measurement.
{"formula": "CsTlSiS3", "space_group": "P-1", "property": "Bader charges", "method": {"name": "r²SCAN+rVV10, with Bader's analysis of the density", "program": "our DFT code", "known_error": "In our tests on over 100 crystals, our DFT code's and VASP's mean charges of an element differed by 0.01 e in the median, and by about 0.3 e at most, in perchlorates, where our DFT code's match a calculation with all the electrons."}, "notes": ["Sites are numbered by element in the order of the structure's list, and are given only where an element's atoms differ by 0.05 e or more.", "A Bader charge is not an oxidation state: in a salt it's usually smaller, and in an alloy it also counts how the atoms share the space.", "Our own script averages the atoms' charges, and gives any maximum of the density on a bond between two like atoms of a non-metal or metalloid to those atoms.", "The values leave out spin–orbit coupling.", "The remaining notes are on the crystal's structure and ground state.", "The gap in r²SCAN+rVV10 is typically 20 to 30% too narrow, by our tests."], "values": {"mean_charges_e": {"Cs": 0.83, "Tl": 0.6, "Si": 2.68, "S": -1.37}, "charges_of_unlike_sites_e": {"S1": -1.42, "S2": -1.33, "S3": -1.35}, "mean_basin_volumes_Å3": {"Cs": 37.4, "Tl": 32.7, "Si": 5.9, "S": 33.6}}, "structure": {"cell": {"a": 6.912, "b": 7.27, "c": 8.476, "alpha": 85.14, "beta": 65.83, "gamma": 66.13}, "sites": [["Cs", "2i", 0.0999, 0.084, 0.1763], ["Tl", "2i", 0.2891, 0.3114, 0.6167], ["Si", "2i", 0.4352, 0.452, 0.1836], ["S", "2i", 0.2585, 0.5097, 0.0097], ["S", "2i", 0.2501, 0.6654, 0.3992], ["S", "2i", 0.4724, 0.8449, 0.7498]], "relaxed_in": "r²SCAN+rVV10", "starting_structure": "a calculated one from the Open Quantum Materials Database"}, "ground_state": {"method": "r²SCAN+rVV10", "program": "our DFT code", "energy_above_hull_meV_per_atom": 0, "magnetic_order": "none"}, "run_times": {"this_property": ["Our DFT code, r²SCAN+rVV10 single point with Bader charges (12 atoms, 120 k-points): 19 s on 16 vCPUs (Intel Xeon)."]}}